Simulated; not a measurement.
{"formula": "YTiO3", "space_group": "Pnma", "property": "the elastic constants, and the bulk, shear and Young's moduli", "method": {"name": "small strains, starting from the crystal as relaxed in optB86b-vdW", "program": "VASP 6.6.1", "run_in": "optB86b-vdW", "as_run": ["VASP strained the relaxed crystal, in optB86b-vdW."], "in_general": "The cell is strained slightly along each independent direction, its atoms are relaxed, and the elastic constants are read from the stresses, in the ground state's own method and magnetic order. The moduli are Hill's means for a dense polycrystal at 0 K. They say how a perfect crystal gives at first, and nothing of when it yields or breaks. Our DFT code, VASP or ABINIT gives the forces and stresses, and our own scripts fit the constants to them. Outside our DFT code they also relax the atoms, and they correct VASP's stress for its cutoff.", "caveats": ["The ground state's runs didn't search the filling of the open d or f shell, so a state of lower energy, perhaps with a gap, may have been missed."]}, "notes": ["VASP strained the relaxed crystal, in optB86b-vdW."], "values": {"bulk_modulus_in_GPa": null, "shear_modulus_in_GPa": null, "Young's_modulus_in_GPa": null}, "structure": {"cell": {"a": 5.673, "b": 7.603, "c": 5.294}, "sites": [["Y", "4c", 0.0723, 0.25, 0.48], ["Ti", "4a", 0, 0, 0], ["O", "4c", 0.455, 0.25, 0.62], ["O", "8d", 0.1969, 0.5569, 0.6887]], "relaxed_in": "optB86b-vdW", "starting_structure": "a measured one from the Crystallography Open Database"}, "notes_on_the_results": {"notes": ["Stiffness: no result. A strained cell's calculation didn't finish."]}, "run_times": {"this_calculation": ["VASP, optB86b-vdW single point (40 atoms, 128 k-points, spin-polarised): 21 min on 32 vCPUs (AMD EPYC).", "The learned potential PET-OMat, finite-difference Hessian to precondition DFT's relaxation, 2 runs: 11 s (40 atoms) and 13 s (20 atoms) on 4 vCPUs.", "VASP, optB86b-vdW relaxation, unfinished (40 atoms, 128 k-points, spin-polarised): 13 h on 32 vCPUs (AMD EPYC).", "VASP, optB86b-vdW relaxation in a fixed cell for the elastic constants, unfinished (20 atoms, 880 k-points, spin-polarised): 10 h on 32 vCPUs (Intel Xeon).", "Together these used 731 vCPU-hours."]}}